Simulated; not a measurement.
{"formula": "CaPd6In", "space_group": "P-6m2", "property": "relaxed structure and formation energy", "method": {"name": "r²SCAN", "program": "dft", "known_error": "On alloys and other crystals with few anions or none in our tests, it missed measured formation enthalpies by 0.05 eV per atom and volumes by 1.5% on average. Its competing phases and elements may have used any of our builds. Put on one zero, their energies agreed within 0.13 meV per atom in nine of ten, but about one magnetic run in fifty ended in another state."}, "notes": ["A learned potential took the relaxation's first steps, and DFT finished it. No distortion of lower symmetry was looked for, except any that an order of spins or orbitals brings, so the crystal may be unstable against one.", "The hull is built from a list of measured and predicted phases of these elements, in the same method. Most of those were relaxed by a learned potential and then loosely by DFT, which in a few left the potential's cell as it was.", "In our tests the cohesive energies of 22 transition metals missed by 0.4 eV per atom on average, and a compound carries its elements' errors in proportion.", "The states at the Fermi level are averaged over about 0.1 eV.", "A label such as Pd1 counts that element's sites, in the structure's order.", "The formation energy is relative to fcc Ca, fcc Pd (ferromagnetic in r²SCAN, unlike the real metal; the moments lower that metal by about 10 meV per Pd atom) and tetragonal In.", "Our list of phases has no other structure of this formula, so none was compared."], "values": {"formation_energy_eV_per_atom": -0.485, "energy_above_hull_meV_per_atom": 52, "cohesive_energy_eV_per_atom": 4.12, "band_gap_eV": 0.0, "states_at_fermi_level_per_eV_per_atom": 0.67, "unenhanced_sommerfeld_coefficient_mJ_per_K2_per_mol_of_atoms": 1.59, "density_g_per_cm3": 9.95, "volume_Å3_per_atom": 16.55, "magnetic_order": "none", "dimensions_of_bonding": 3, "is_polar": false, "nearest_neighbours_Å": {"Pd–Pd": 2.78, "Pd–In": 2.84, "Ca–Pd": 2.87}, "neighbours": {"Ca": "12 Pd (6 at 2.87 and 6 at 2.88 Å) [anticuboctahedron]", "Pd1": "8 Pd (4 at 2.82, 2 at 2.87 and 2 at 2.89 Å), 2 In at 2.84 Å and 2 Ca at 2.88 Å [anticuboctahedron]", "Pd2": "8 Pd (2 at 2.78, 4 at 2.82 and 2 at 2.98 Å), 2 Ca at 2.87 Å and 2 In at 2.88 Å [anticuboctahedron]", "In": "12 Pd (6 at 2.84 and 6 at 2.88 Å) [anticuboctahedron]"}, "lowest_mixture_of_other_formulas": [{"formula": "CaPd3", "space_group": "R-3m", "share_of_atoms": 0.5, "formation_energy_eV_per_atom": -0.571, "structure_is_by_analogy": true}, {"formula": "Pd3In", "space_group": "I4/mmm", "share_of_atoms": 0.5, "formation_energy_eV_per_atom": -0.503, "structure_is_from": "the Materials Project"}], "energy_above_that_mixture_meV_per_atom": 52}, "structure": {"cell": {"a": 5.76, "c": 4.608}, "sites": [["Ca", "1a", 0, 0, 0], ["Pd", "3j", 0.5005, 0.4995, 0], ["Pd", "3k", 0.8277, 0.1723, 0.5], ["In", "1d", "1/3", "2/3", 0.5]], "relaxed_in": "r²SCAN", "before_relaxation": {"source": "a calculated one from the Alexandria database", "space_group": "P-6m2", "cell": {"a": 5.814, "c": 4.652}, "sites": [["Ca", "1a", 0, 0, 0], ["Pd", "3j", 0.5009, 0.4991, 0], ["Pd", "3k", 0.8276, 0.1724, 0.5], ["In", "1d", "1/3", "2/3", 0.5]]}}, "notes_on_the_results": {"notes": ["No lower state came from starting with parallel spins."]}, "run_times": {"relaxation_and_ground_state": ["The learned potential PET-MAD, first guess at the structure, which DFT may not use (8 atoms): 11 s on 4 vCPUs (AMD EPYC).", "r²SCAN single point, 5 runs (8 atoms): from 9 s (80 k-points, spin-polarised) to 18 s (891 k-points) on 4 vCPUs (AMD EPYC), summing to 65 s.", "r²SCAN relaxation (8 atoms, 392 k-points, 6 steps): 17 s on 4 vCPUs (AMD EPYC).", "r²SCAN single point with band energies (8 atoms, 441 k-points, bands at 152 k-points): 30 s on 4 vCPUs (AMD EPYC).", "Together these used 8.2 vCPU-minutes."]}}